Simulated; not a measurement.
{"formula": "Ho2O2(CN2)", "space_group": "P-3m1", "property": "dielectric response", "method": {"name": "r²SCAN perturbation theory, at 0 K", "program": "our DFT code", "known_error": "In our tests against measurements, in r²SCAN, electronic permittivities of main-group and closed-shell compounds were typically 4% too high (65 crystals), and static ones under 20 were 4% off (85, mostly measured at room temperature); in oxides with 4f in the core, three electronic ones were within 7% and four static ones under 30 were 1 to 22% off."}, "notes": ["The indices and the reflectance, at normal incidence, hold well below the gap and above the vibrations, and the polarisability is by Clausius and Mossotti's relation. A single permittivity is a mean over directions, and the single index and the reflectance follow from the mean electronic permittivity. The principal indices are listed lowest first, and the birefringence is their spread.", "Tensors have x along a and y in the plane of a and b, and a Born tensor is that of the atom at its site's listed position, with a row for each direction of the field.", "The listed frequencies are harmonic, at Γ and transverse, with each degenerate set given once. Stability away from Γ wasn't calculated.", "The remaining notes are on the crystal's structure and ground state.", "Ho is calculated as trivalent, with its 4f electrons held in the core, so their moment and levels are left out. Its PAW file is pslibrary's, regenerated with an added f projector that was set by agreement with VASP.", "The gap in r²SCAN is usually too narrow, but the 4f levels that are left out, above all Pr's and Tb's, can really lie inside a wide gap, and make the real one narrower still."], "structure": {"cell": {"a": 3.679, "c": 8.131}, "sites": [["Ho", "2d", "1/3", "2/3", 0.3233], ["C", "1a", 0, 0, 0], ["O", "2d", "1/3", "2/3", 0.6026], ["N", "2c", 0, 0, 0.1509]], "relaxed_in": "r²SCAN", "starting_structure": "a calculated one from the Materials Project"}, "values": {"static_permittivity": 10.8, "electronic_permittivity": 3.82, "ionic_permittivity": 6.95, "refractive_index": 1.95, "principal_refractive_indices": [1.852, 1.852, 2.143], "birefringence": 0.291, "reflectance_below_the_gap": 0.104, "electronic_polarisability_Å3_per_formula_unit": 11.0, "static_permittivity_tensor": [[9.99, 0, 0], [0, 9.99, 0], [0, 0, 12.3]], "electronic_permittivity_tensor": [[3.43, 0, 0], [0, 3.43, 0], [0, 0, 4.59]], "born_charges_e": [{"site": "Ho", "mean": 3.84, "tensor": [[3.77, 0, 0], [0, 3.77, 0], [0, 0, 3.98]]}, {"site": "C", "mean": 1.54, "tensor": [[-0.14, 0, 0], [0, -0.14, 0], [0, 0, 4.91]]}, {"site": "O", "mean": -2.56, "tensor": [[-2.5, 0, 0], [0, -2.5, 0], [0, 0, -2.67]]}, {"site": "N", "mean": -2.05, "tensor": [[-1.2, 0, 0], [0, -1.2, 0], [0, 0, -3.76]]}], "infrared_active_frequencies_cm-1": [196, 260, 435, 456, 654, 2137], "permittivity_that_each_adds": [2.9, 1.79, 1.42, 0.65, 0.04, 0.14], "other_optical_frequencies_cm-1": [96, 193, 216, 492, 500, 1330], "highest_polar_longitudinal_frequency_cm-1": 2233}, "ground_state": {"method": "r²SCAN", "program": "our DFT code", "energy_above_hull_meV_per_atom": 0, "magnetic_order_without_4f_moments": "none"}, "notes_on_the_results": {"notes": ["Of the 6.95 that the ions add to the mean permittivity, 2.90 comes from the vibration at 196 cm⁻¹ (kinetic energy 59% N, 29% C and 12% Ho), 1.79 from that at 260 cm⁻¹ (57% N, 21% C and 15% Ho) and 1.42 from that at 435 cm⁻¹ (92% O). The polar vibrations' mean frequency, weighted by what each adds and taken over inverse squares, is 248 cm⁻¹.", "The lowest optical vibration's kinetic energy is 90% Ho, and the highest one's 71% C and 29% N.", "The structure's symmetry forbids piezoelectricity.", "The remaining notes are on the crystal's structure and ground state.", "An estimate puts this formula's other structure higher. It rests on a stored DFT result in VASP's r²SCAN, shifted by a fit to the scale of our DFT code's r²SCAN. Only the shift depends on a structure that a learned potential relaxed."]}, "run_times": {"this_property": ["Our DFT code, r²SCAN DFPT Γ-point phonons, permittivity and Born charges with their ground state (7 atoms, 108 k-points, 144-point k-mesh for the field's response in a reduced basis, 400-point k-mesh for the sum of the electric susceptibility): 74 s on 4 vCPUs (AMD EPYC)."]}}